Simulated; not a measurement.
{"formula": "Mn8O21", "space_group": "P-1", "property": "refractive index and optical absorption", "method": {"name": "r²SCAN+U by independent particles, moved to HSE06's gap, without excitons, local fields, phonons or spin–orbit coupling", "program": "dft", "known_error": "We have no test on magnets, and in our tests on 54 other crystals with direct gaps over 1.2 eV, it missed the refractive index measured below the gap by 3% on average."}, "notes": ["HSE06 can hold up moments and open a false gap in a compound that is really a metal, as many with one d electron or a mixed valence are.", "The onsets share the error of HSE06's gap. In our tests on 44 magnetic insulators of 3d metals, HSE06 missed the measured gap, mostly an edge of absorption, by 0.7 eV on average, and was usually too wide.", "The remaining notes are on the crystal's structure and ground state.", "In our tests on oxides, the gap in r²SCAN with a U missed measured ones by 0.5 eV on average, and was about as often too wide as too narrow.", "r²SCAN+U can choose the wrong magnetic order, or give one to a crystal that really has none."], "caution": "Some of these results are doubtful; see the notes after them.", "values": {"refractive_index_at_long_wavelengths": 2.62, "electronic_permittivity": 6.86, "refractive_index_at_589_nm": 2.54, "refractive_index_at_589_nm_by_polarisation": {"at 44° from a": 1.76, "at 11° from b": 2.71, "at 47° from a": 2.98}, "birefringence_at_long_wavelengths": 0.337, "birefringence_at_589_nm": 1.221, "abbe_number": null, "onset_of_direct_absorption_at_1_per_μm_eV": 1.55, "onset_above_band_gap_eV": 0.06, "onset_of_direct_absorption_at_10_per_μm_eV": 1.67, "direct_absorption_at_589_nm_per_μm": 5.7, "efficiency_of_an_ideal_solar_cell_0.5_μm_thick_by_direct_absorption_percent": 29.7}, "structure": {"cell": {"a": 5.181, "b": 6.41, "c": 12.038, "alpha": 74.06, "beta": 86.98, "gamma": 79.98}, "sites": [["Mn", "2i", 0.2105, 0.6357, 0.7416], ["Mn", "2i", 0.1859, 0.7708, 0.3849], ["Mn", "2i", 0.226, 0.8005, 0.9623], ["Mn", "2i", 0.3176, 0.2186, 0.4393], ["O", "1a", 0, 0, 0], ["O", "2i", -0.0113, 0.2654, 0.377], ["O", "2i", 0.0748, 0.7807, 0.8403], ["O", "2i", 0.1267, 0.1628, 0.5921], ["O", "2i", 0.2418, 0.3808, 0.7921], ["O", "2i", 0.2588, 0.8215, 0.2551], ["O", "2i", 0.2465, 0.5765, 0.0574], ["O", "2i", 0.2894, 0.5051, 0.4498], ["O", "2i", 0.3693, 0.8987, 0.4565], ["O", "2i", 0.5024, 0.7317, 0.6981], ["O", "2i", 0.4918, 0.8815, 0.9231]], "relaxed_in": "r²SCAN+U (U = 1.7 eV on Mn)", "starting_structure": "a guess, made by putting other elements into another crystal's structure, and relaxing or resizing it with learned potentials"}, "ground_state": {"method": "r²SCAN+U", "program": "dft", "energy_above_hull_meV_per_atom": 421, "magnetic_order": "antiferromagnetic"}, "notes_on_the_results": {"notes": ["Every transition is moved up by 1.13 eV, which makes the least direct gap 1.53 eV, as in HSE06. The band gap in HSE06 is 1.49 eV, and without phonons nothing is absorbed between the two.", "The transition across r²SCAN+U's least direct gap is forbidden or nearly so: its Kane energy 2|p|²/m is under 0.01 eV. The first transition at that point whose mean Kane energy is 1 eV or more lies 3.04 eV higher.", "Some polarisation reaches 1 per μm at 1.53 eV, and at 1.62 eV all of them do, a spread of 0.09 eV. The first polarisation lies at 34° from a and the last at 40° from c, 83° apart.", "Up to 9 eV, the mean ε₂, smoothed by 0.1 eV, has peaks of 5.1 at 1.8 eV and 6.9 at 5.2 eV.", "Light of 589 nm lies above the direct gap, so the index there is the real part of a complex one, which we haven't tested and which can change fast with the wavelength. The mean index rises by 0.5730 from 656 to 486 nm, for an Abbe number of 2.7, which doesn't count, since the crystal absorbs at or near those wavelengths.", "Sunlight (AM1.5G) offers 29.4 mA/cm² above the band gap of 1.49 eV, of which a film 500 nm thick on a mirror, with no reflection at its front, absorbs 27.1. With only the radiative loss of a perfect absorber with that gap, a film's efficiency would be 29.7%. That is as uncertain as the absorption near the edge.", "The shift exceeds the gap that it corrects, so the strength of the absorption near the edge is uncertain. Where that absorption is strong, the index is uncertain too, even at long wavelengths. In a magnet one shift for all transitions is crude, and those within an ion's own shell, which colour many such crystals, are missing.", "The remaining notes are on the crystal's structure and ground state.", "The crystal's relaxation moved far from the starting structure."]}, "run_times": {"this_property": ["HSE06 single point with band energies (58 atoms, 8 k-points, bands at 4 k-points, spin-polarised): 98 s on 32 vCPUs (AMD EPYC).", "r²SCAN+U single point with independent-particle optics (58 atoms, 63 k-points, 491 bands, k·p interpolation between the k-points, spin-polarised): 6.5 min on 16 vCPUs (AMD EPYC).", "r²SCAN+U single point with independent-particle optics (58 atoms, 63 k-points, 1 k-point for the optics, 146 empty bands, spin-polarised): 9.4 min on 16 vCPUs (AMD EPYC).", "Together these used 5.1 vCPU-hours."]}}